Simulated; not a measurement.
{"formula": "NaBa4B3N6", "space_group": "Im-3m", "property": "relaxed structure and formation energy", "method": {"name": "r²SCAN", "program": "dft", "known_error": "On compounds other than oxides and halides in our tests, it missed measured formation enthalpies by 0.06 eV per atom and volumes by 1.6% on average. Its competing phases and elements may have used any of our builds. Put on one zero, their energies agreed within 0.13 meV per atom in nine of ten, but about one magnetic run in fifty ended in another state."}, "notes": ["A learned potential took the relaxation's first steps, and DFT finished it. No distortion of lower symmetry was looked for, except any that an order of spins or orbitals brings, so the crystal may be unstable against one.", "The hull is built from a list of measured and predicted phases of these elements, in the same method. Most of those were relaxed by a learned potential and then loosely by DFT, which in a few left the potential's cell as it was.", "The formation energy is relative to bcc Na, bcc Ba, α-rhombohedral B and N₂ molecules.", "Our list of phases has no other structure of this formula, so none was compared.", "The gap in r²SCAN is typically 20 to 30% too narrow, by our tests."], "values": {"formation_energy_eV_per_atom": -1.181, "energy_above_hull_meV_per_atom": 0, "cohesive_energy_eV_per_atom": 5.22, "band_gap_eV": 2.58, "gap_is_direct": false, "least_direct_gap_eV": 2.98, "density_g_per_cm3": 4.62, "volume_Å3_per_atom": 17.7, "magnetic_order": "none", "dimensions_of_bonding": 3, "is_polar": false, "nearest_neighbours_Å": {"B–N": 1.35, "Na–N": 2.61, "Ba–N": 2.87}, "neighbours": {"Na": "6 N at 2.61 Å [NaN₆ octahedron]", "Ba": "6 N at 2.87 Å [BaN₆ octahedron, angles 80 to 100°]", "B": "2 N at 1.35 Å (180° apart)", "N": "1 B at 1.35 Å, 1 Na at 2.61 Å and 4 Ba at 2.87 Å"}, "shortest_distances_of_other_pairs_Å": {"Na–Ba": 3.43, "Ba–Ba": 3.96}, "lowest_mixture_of_other_formulas": [{"formula": "Ba3B2N4", "space_group": "P2_12_12_1", "share_of_atoms": 0.857, "formation_energy_eV_per_atom": -1.225, "structure_is_from": "the Materials Project"}, {"formula": "Na3BN2", "space_group": "P2_1/c", "share_of_atoms": 0.143, "formation_energy_eV_per_atom": -0.646, "structure_is_from": "the Materials Project"}], "energy_above_that_mixture_meV_per_atom": -39}, "measured": ["Measured at an unlisted temperature: a = 7.917 Å (Zeitschrift für Kristallographie 210, 529, 1995; COD 8103444). The relaxed volume is 0.1% smaller. In the measured cell, the relaxed fractional coordinates put every atom within 0.02 Å of its measured place.", "Measured: density 4.61 g/cm³ (cubic, calculated from X-ray cell).", "Measured: volume 17.72 Å³/atom (diffraction)."], "structure": {"cell": {"a": 7.913}, "sites": [["Na", "2a", 0, 0, 0], ["Ba", "8c", 0.25, 0.25, 0.25], ["B", "6b", 0, 0.5, 0.5], ["N", "12e", 0.3297, 0, 0]], "relaxed_in": "r²SCAN", "before_relaxation": {"source": "a measured one from the Crystallography Open Database", "space_group": "Im-3m", "cell": {"a": 7.917}, "sites": [["Na", "2a", 0, 0, 0], ["Ba", "8c", 0.25, 0.25, 0.25], ["B", "6b", 0, 0.5, 0.5], ["N", "12e", 0.3311, 0, 0]]}}, "notes_on_the_results": {"notes": ["Through its 6 N, Na shares faces with 8 Ba. Through its 6 N, Ba shares faces with 2 Na, edges with 6 Ba, and corners with 6 Ba (Ba–N–Ba 155°). That count leaves out B.", "The relaxed crystal is itself among the listed phases, one from the Materials Project, and the Materials Project or the COD lists a sample in its space group.", "No moments survive from a start with parallel spins.", "The band gap is indirect, from H to Γ. The least direct gap lies at H."]}, "run_times": {"relaxation_and_ground_state": ["r²SCAN single point, 2 runs (14 atoms): 7 s (6×6×6 k-mesh) and 10 s (32 k-points, spin-polarised) on 4 vCPUs (AMD EPYC).", "r²SCAN relaxation (14 atoms, 32 k-points, 5 steps): 12 s on 4 vCPUs (AMD EPYC).", "r²SCAN single point with band energies, 2 runs (14 atoms, 32 k-points): 8 s (bands at 4 k-points) and 9 s (bands at 19 k-points) on 4 vCPUs (AMD EPYC).", "Together these used 3.1 vCPU-minutes."]}}